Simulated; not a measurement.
{"formula": "Co3Sn2Se2", "space_group": "R-3m", "property": "magnetic ground state among collinear orders", "method": {"name": "r²SCAN", "program": "dft", "known_error": "On metals of V to Ni other than oxides and halides in our tests, it told rightly whether a magnet has a net moment or is an antiferromagnet in 82 of 96, made strong magnets' net moments 14% too large on average, and gave moments to 13 of 22 that have no magnetic order. Its competing phases and elements may have used any of our builds. Put on one zero, their energies agreed within 0.13 meV per atom in nine of ten, but about one magnetic run in fifty ended in another state."}, "notes": ["The moments are spins alone, and a site's is that within a sphere whose radius is about 0.4 of its atom's shortest bond.", "A label such as Sn1 counts that element's sites, in the structure's order.", "The values with spin–orbit coupling rest on a further run, with no atom moved and the spins started along c. All the others leave it out.", "The polarisation is averaged over about 0.1 eV.", "r²SCAN can give a metal moments that are too large, or that the real one lacks, and can choose the wrong order.", "r²SCAN puts the magnetic metals Cr, Fe and Co too low in energy beside many of their compounds, so this crystal's energy above the hull may be too high."], "caution": "Some of these results are doubtful; see the notes after them.", "structure": {"cell": {"a": 5.424, "c": 13.614}, "sites": [["Co", "9d", 0.5, 0, 0.5], ["Sn", "3a", 0, 0, 0], ["Sn", "3b", 0, 0, 0.5], ["Se", "6c", 0, 0, 0.2861]], "relaxed_in": "r²SCAN", "starting_structure": "a calculated one from the Alexandria database"}, "values": {"magnetic_order": "ferromagnetic", "kind_of_order_is_decided_in_this_method": true, "net_moment_μB_per_formula_unit": 1.0, "magnetisation_T": 0.1, "site_moments_μB": {"Co": 0.46, "Sn1": -0.04, "Sn2": -0.03}, "spin_polarisation_at_fermi_level_percent": 99, "whole_band_gap_of_the_insulating_spin_eV": 0.56, "with_spin_orbit": {"sizes_of_spin_moments_μB": {"Co": 0.45}, "net_spin_moment_μB_per_formula_unit": 1.0}, "without_it_on_the_same_k_points": {"sizes_of_spin_moments_μB": {"Co": 0.45}, "net_spin_moment_μB_per_formula_unit": 1.0}, "list_of_orders": [{"order": "parallel spins", "energy_meV_per_magnetic_atom": 0}, {"order": "spins opposed in none of the Co–Co pairs at 2.71 Å, none at 4.70 Å, all at 4.80 Å, none at 5.42 Å and all at 5.51 Å (0.7 μB on Co)", "energy_meV_per_magnetic_atom": 6.5}, {"order": "spins opposed in 1/3 of the Co–Co pairs at 2.71 Å, 2/3 at 4.70 Å, 1/3 at 4.80 Å, 2/3 at 5.42 Å and 1/3 at 5.51 Å (0.4 to 0.8 μB on Co)", "energy_meV_per_magnetic_atom": 11.6}, {"order": "spins opposed in none of the Co–Co pairs at 2.71 Å, all at 4.70 Å, all at 4.80 Å, 2/3 at 5.42 Å and 2/3 at 5.51 Å (0.9 μB on only 2/3 of the Co)", "energy_meV_per_magnetic_atom": 21}]}, "ground_state": {"method": "r²SCAN", "program": "dft", "energy_above_hull_meV_per_atom": 155}, "notes_on_the_results": {"notes": ["By their coarse meshes of k-points, the list's energies can be several meV off.", "This is the lowest state found from nine collinear starts. The list's distances and energies, per Co, are from rougher runs with fewer k-points, on the structure relaxed from parallel spins. With the two compared states relaxed and with the full k-points, the best other state lies 4.1 meV per Co higher. The list leaves out further states, from +35 up.", "It is a half-metal, with its gap in the minority spin."]}}